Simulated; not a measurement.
{"what": "the Si 2p, O 1s and As 3d XPS lines at a defect", "defect": "a dangling bond on Ga, backed by two As and one O", "passivant": "Si in place of the Ga", "place": "0.4 Å into the In₀.₅Ga₀.₅As from interface 1, the upper cation-terminated (001) face of In₀.₅Ga₀.₅As under Al₂O₃", "stack": "Al₂O₃ on cation-terminated In₀.₅Ga₀.₅As(001)", "series": ["XPS lines: one dangling bond's passivants (at H114, a dangling bond on Ga, backed by two As and one O) in a stack of Al₂O₃ on cation-terminated In₀.₅Ga₀.₅As(001), by the passivant"], "model": "The clean cell has 262 atoms and is 11.8 × 11.7 Å in the plane. It repeats 19 Å of In₀.₅Ga₀.₅As and 13 Å of amorphous Al₂O₃, with no vacuum. The cell is a periodic stack of 19 Å of In₀.₅Ga₀.₅As(001), at its own r²SCAN lattice in the plane, and 13 Å of amorphous Al₂O₃, of about 3.2 g/cm³. The alloy is ordered, with In and Ga in alternate planes that are normal to the interface. The channel's two faces have 19 In–O, 14 Ga–O and 2 Ga–H bonds. The film has just enough oxygen to close every shell. The learned potentials NEP89 and PET-MAD melted the film and cooled it over about 140 ps, with restraints that kept the faces' chosen bonds, the layers and a small dipole, and kept it from crystallising. It was chosen from several such quenches for a clean gap and a weak field in the channel, in r²SCAN. r²SCAN made and undid 12 defects in it, to let it settle, and relaxed its atoms and its period. A real interface has many local structures, and this is only one model. The disorder of so small a cell leaves a built-in field of about 0.5 V/nm in the film, in HSE06, which shifts its levels with depth.", "method": "XPS binding energies by ΔSCF in VASP 6.6.1, with plane waves to 420 eV and PAW potentials, in the screened hybrid HSE06, the meta-GGA r²SCAN and the GGA PBEsol, each self-consistent. A binding energy is the total energy with one core electron taken from one atom, less the ground state's, with the atoms held. The valence electrons relax about the hole. The hole is spherical and has no spin, and the other core electrons are frozen, so there are no multiplets, spin–orbit splittings, satellites or widths. The structures were relaxed beforehand in our DFT code's HSE06. The runs have the one k-point (¼, ¼, ¼). The electron leaves the cell, and the hole's periodic images are removed by this study's own solution of Komsa and Pasquarello's model, with the layers' calculated optical permittivities. That leaves a lone hole at its nearest interface, with the thick layer on each side going on for ever, and with any layer of under 8.5 Å between them as it is. No layer has free carriers. The defect has the lowest form that a search found near its site, from starts that were built by rule or proposed by learned potentials. It's named as it was built, and its bonds show what it became. Only a few of the added and near atoms have a hole. Most near ones were picked for a bond to an added atom or for the largest change of their potential in our DFT code, so they aren't typical. Each charge has the spin that a search for lower electronic states found in our DFT code, and keeps it with the hole. Of the charges that stayed at the defect, those given are up to three that HSE06 has lowest as the Fermi level crosses the gap of In₀.₅Ga₀.₅As, with the one at its top, and the neutral one of a bare O vacancy. None under −4 was tried, and those over +4 only for some impurities and added protons. The defect's own images are removed by that model too, with static permittivities, and its cell is lined up with the clean stack at the far atoms. The PAW files are Al_GW, As_GW, Ga_d, H, In_d, O and Si_GW. VASP's warning from BRMIX comes once, as a charged cell's run starts from neutral atoms' densities, and is harmless there. Where mixing didn't settle, a run went on by direct minimisation, and any error from FEXCP is that first try's.", "known_errors": "Against measurements, this study's HSE06 values (r²SCAN's at metals) were off on average by 0.32 eV (28.4%) in 55 shifts of atoms at interfaces or defects (with the right sign in 50 of the 51 of 0.3 eV or more), 0.33 eV (12.1%) in 16 shifts between layers (with the right sign in 16 of the 16 of 0.3 eV or more) and 0.42 eV (42% of a typical shift of 1 eV) in 38 lines counted from another element's or from a metal's Fermi level. Our marks are 25% with nine right signs in ten for each of the first two groups, and 0.5 eV for the third. By those, the first misses. Without GeO₂'s values, whose miss led us to change Ge's PAW file, the first group was 0.29 eV (26.6%) off, and the first misses. 49 more measured values have no calculated one. A measured peak's assignment to a bonding is itself often inferred, and some were measured on another shell, as Ga's and Ge's 3d. Of the shifts in the first two groups, Si's 36 were 0.20 eV (10.8%) off; O's 12 were 0.50 eV (32.1%) off; As's 2 were 0.53 eV (54%) off. As a test of the frozen core, HSE06's shifts between gas molecules were set against all-electron ΔSCF in PySCF: Si 2p was, on average over 5 shifts, 0.26 eV (12%) too large; O 1s was, on average over 15 shifts, 0.02 eV (1%) off; As 3d was, in one shift, 0.16 eV (4%) too large. In r²SCAN, a cell of twice the area moved six shifts in three clean stacks by up to 0.04 eV (4% of a shift of 1 eV), and a 4 × 4 mesh of k-points by up to 0.01. A shift between two layers includes this model's interface dipole. Its error can only be judged from the band offsets, which have the functional's own error too. In our DFT code's HSE06 its barrier for holes from In₀.₅Ga₀.₅As into amorphous Al₂O₃, as a mean over its interfaces, is 0.50 eV (19%) under one laboratory's measurement. Over this study's defects the size checks average 0.02, 0.03 and 0.07 eV at charges 0, ±1 and ±2 (about 9, 3 and 6% of the initial-state changes), though far-reaching forms have none. At ±3 and ±4, where few have one, the correction for the defect's images averages 0.4 eV (25%). No higher charge has one, so those are the least sure. ", "notes": ["With the defect in charge +2, 6 bonds beyond the defect's own atoms have formed or broken, so the changes include a rearrangement of the stack.", "An unpaired electron splits the lines of the atoms that it lies on, and the values are of the mean.", "No value is given where it wasn't run, as r²SCAN's hole had drawn electrons into an empty level. That is so in HSE06 for Si263 in charge +2 and Si263 in charge +1.", "No value is given where the hole pulls an empty level under the filled ones, and draws electrons into it, which sudden photoemission need not do. That is so in r²SCAN and PBEsol for Si263 in charge +2 and Si263 in charge +1, and in PBEsol for O108 in charge +1."], "conventions": "A shift is positive where the binding energy is higher, and counts from a layer's mean line in the clean stack: O 1s from that of the amorphous Al₂O₃ and As 3d from that of the In₀.₅Ga₀.₅As. A mean line is that of the layer's regular inner atoms, with their mean initial state and the mean screening of up to three of them. A shift's initial-state part is that of the core's Kohn–Sham level in the ground state, and its final-state part is the rest, which comes from how the hole is screened. Each binding energy is calculated as a difference from the same line in a gas, and put on an absolute scale by the measured Si 2p at 107.3 eV in SiH₄ (as given in Ozaki, arXiv:1607.05544, 2016) and O 1s at 539.9 eV in H₂O (as given in Huang, J. Chem. Theory Comput., 20, 7990, 2024). A shift uses no measured value. The valence edge of In₀.₅Ga₀.₅As is its bulk's, at the layer's middle in the clean stack, in each functional's own bands, and a crystal's includes spin–orbit coupling. Its distance from this cell's last filled level is our DFT code's, with r²SCAN's for PBEsol. A measurement from the Fermi level is higher by that level's height over the edge. An IAO charge is an atom's charge in our DFT code's intrinsic atomic orbitals, in HSE06, without the hole. Atoms keep their numbers in the clean stack. A depth counts from the plane that divides two layers, which an interface's own atoms can lie on either side of. Interface 1 is the upper cation-terminated (001) face of In₀.₅Ga₀.₅As under Al₂O₃. Interface 2 is the lower cation-terminated (001) face of In₀.₅Ga₀.₅As under Al₂O₃. Added atoms follow the last. A change is an atom's binding energy with the defect, less its own in the clean stack. Places in Å count from the defect's centre, with z across the layers.", "mean_lines_of_the_clean_stack": [{"line": "As 3d", "layer": "In₀.₅Ga₀.₅As", "inner_atoms": 32, "of_which_a_hole_counts_in_the_mean": 1, "shift_eV": "the zero", "As 3d binding energy from the valence edge of In₀.₅Ga₀.₅As, less that of gaseous AsH₃ from the vacuum, eV": {"HSE06": -8.45, "r²SCAN": -8.34, "PBEsol": -8.0}, "standard_deviation_of_their_initial_state_shifts_in_PBEsol_eV": 0.03, "slope_of_the_layer's_initial_state_shifts_along_z_in_PBEsol_eV_per_nm": 0.04, "part of the line that is screening by the other layers, in the continuum model, eV": 0.02}, {"line": "O 1s", "layer": "amorphous Al₂O₃", "inner_atoms": 50, "of_which_a_hole_counts_in_the_mean": 3, "shift_eV": "the zero", "O 1s binding energy from the valence edge of In₀.₅Ga₀.₅As, eV": {"HSE06": 530.66, "r²SCAN": 530.93, "PBEsol": 531.13}, "standard_deviation_of_their_initial_state_shifts_in_PBEsol_eV": 0.35, "slope_of_the_layer's_initial_state_shifts_along_z_in_PBEsol_eV_per_nm": -0.34, "part of the line that is screening by the other layers, in the continuum model, eV": -0.15}], "the_same_atoms_in_the_clean_stack": [{"atom": "O108", "place": "0.5 Å into the amorphous Al₂O₃ from interface 1", "bonds_angstrom": {"Al241": 1.831, "Ga102": 1.911, "In101": 2.172}, "bond_angles_degrees": [112, 116, 130], "iao_charge": -0.81, "O 1s shift, eV": {"HSE06": -0.71, "r²SCAN": -0.77, "PBEsol": -0.76}, "parts_of_PBEsol's_shift_eV": {"initial_state": 0.65, "final_state": -1.41}}, {"atom": "As93", "place": "2.0 Å into the In₀.₅Ga₀.₅As from interface 1", "bonds_angstrom": {"Ga88": 2.519, "Ga102": 2.585, "In103": 2.592, "In85": 2.63}, "iao_charge": -0.21, "As 3d shift, eV": {"HSE06": 0.17, "r²SCAN": 0.15, "PBEsol": 0.11}, "parts_of_PBEsol's_shift_eV": {"initial_state": 0.07, "final_state": 0.04}}], "with_the_defect": [{"charge": "+2", "net_spin_moment_mu_B": 0, "Fermi levels at which our DFT code's HSE06 has it lowest of the charges that stayed at the defect, in eV over the valence edge of In₀.₅Ga₀.₅As where that layer comes nearest, in a gap of 0.52 eV": [0.0, 0.1], "place": "0.9 Å into the In₀.₅Ga₀.₅As from interface 1", "new_bonds_angstrom": {"As93–Si263": 2.41, "As94–Si263": 2.29, "In97–O112": 2.28, "O108–Si263": 1.58, "Al143–O184": 1.81}, "broken_bonds_angstrom": {"As94–In97": 3.5, "In99–O184": 2.96, "In101–O108": 3.07, "O112–Al143": 2.68}, "atoms_with_a_hole": [{"atom": "Si263", "which": "added", "place": "0.9 Å into the In₀.₅Ga₀.₅As from interface 1", "bonds_angstrom": {"O108": 1.575, "As94": 2.293, "As93": 2.406}, "bond_angles_degrees": [113, 123, 123], "iao_charge": 0.97}, {"atom": "O108", "which": "bonded to the added Si", "place": "0.4 Å into the amorphous Al₂O₃ from interface 1", "bonds_angstrom": {"Si263": 1.575, "Al241": 1.895}, "bond_angles_degrees": [151], "iao_charge": -0.83, "O 1s shift, eV": {"HSE06": 0.53, "r²SCAN": 0.36, "PBEsol": 0.22}, "parts_of_PBEsol's_shift_eV": {"initial_state": 1.65, "final_state": -1.43}, "change_eV": {"HSE06": 1.24, "r²SCAN": 1.14, "PBEsol": 0.98}, "parts_of_PBEsol's_change_eV": {"initial_state": 1.0, "final_state": -0.02}}, {"atom": "As93", "which": "bonded to the added Si", "place": "1.9 Å into the In₀.₅Ga₀.₅As from interface 1", "bonds_angstrom": {"Si263": 2.406, "Ga88": 2.608, "In103": 2.672, "In85": 2.73}, "iao_charge": -0.23, "As 3d shift, eV": {"HSE06": 1.21, "r²SCAN": 1.09, "PBEsol": 0.88}, "parts_of_PBEsol's_shift_eV": {"initial_state": 0.97, "final_state": -0.09}, "change_eV": {"HSE06": 1.04, "r²SCAN": 0.94, "PBEsol": 0.78}, "parts_of_PBEsol's_change_eV": {"initial_state": 0.9, "final_state": -0.12}}], "near_atoms_angstrom": {"Si263": [0.0, 0.0, 0.0], "O108": [-0.59, -0.73, 1.27], "As94": [1.71, -1.15, -1.01], "As93": [-1.05, 1.91, -1.02], "Al241": [-0.65, -1.02, 3.14], "Ga86": [0.19, -2.25, -2.73], "In85": [-2.77, 0.52, -2.62], "O182": [-0.12, 0.59, 3.87], "In101": [-2.97, -2.5, 0.5], "O167": [-2.39, -0.35, 3.19], "As95": [-1.27, -3.63, -1.28], "In81": [3.1, 0.5, -2.57], "O256": [0.88, -2.02, 3.46], "O231": [2.74, -0.03, 3.19], "Ga88": [0.33, 3.47, -2.59], "As77": [-1.15, -0.81, -4.17], "O116": [-0.04, -4.13, 1.56]}, "PBEsol's initial-state changes of the near atoms' lines, with no hole, eV": {"O108 1s": 1.0, "As94 3d": 0.55, "As93 3d": 0.9, "Al241 2p": 0.64, "Ga86 2p": 0.46, "In85 3d": 0.56, "O182 1s": 0.32, "In101 3d": 0.74, "O167 1s": 0.35, "As95 3d": 0.57, "In81 3d": 0.4, "O256 1s": 0.36, "O231 1s": 0.32, "Ga88 2p": 0.47, "As77 3d": 0.39, "O116 1s": 0.42}}, {"charge": "+1", "net_spin_moment_mu_B": 1, "hirshfeld_spins_in_dft's_HSE06": {"As93": 0.1, "Si263": 0.5}, "Fermi levels at which our DFT code's HSE06 has it lowest of the charges that stayed at the defect, in eV over the valence edge of In₀.₅Ga₀.₅As where that layer comes nearest, in a gap of 0.52 eV": [0.1], "place": "0.5 Å into the In₀.₅Ga₀.₅As from interface 1", "new_bonds_angstrom": {"As93–Si263": 2.52, "As94–Si263": 2.39, "O108–Si263": 1.64}, "broken_bonds_angstrom": {"In101–O108": 2.51}, "atoms_with_a_hole": [{"atom": "Si263", "which": "added", "place": "0.5 Å into the In₀.₅Ga₀.₅As from interface 1", "bonds_angstrom": {"O108": 1.644, "As94": 2.393, "As93": 2.522}, "bond_angles_degrees": [106, 109, 120], "iao_charge": 0.73}, {"atom": "O108", "which": "bonded to the added Si", "place": "0.4 Å into the amorphous Al₂O₃ from interface 1", "bonds_angstrom": {"Si263": 1.644, "Al241": 1.908}, "bond_angles_degrees": [123], "iao_charge": -0.83, "O 1s shift, eV": {"HSE06": 0.29, "r²SCAN": 0.21}, "change_eV": {"HSE06": 1.0, "r²SCAN": 0.98}}, {"atom": "As93", "which": "bonded to the added Si", "place": "1.9 Å into the In₀.₅Ga₀.₅As from interface 1", "bonds_angstrom": {"Si263": 2.522, "Ga88": 2.586, "In103": 2.628, "In85": 2.675}, "iao_charge": -0.21, "As 3d shift, eV": {"HSE06": 0.67, "r²SCAN": 0.62, "PBEsol": 0.47}, "parts_of_PBEsol's_shift_eV": {"initial_state": 0.58, "final_state": -0.11}, "change_eV": {"HSE06": 0.51, "r²SCAN": 0.48, "PBEsol": 0.36}, "parts_of_PBEsol's_change_eV": {"initial_state": 0.52, "final_state": -0.16}}], "near_atoms_angstrom": {"Si263": [0.0, 0.0, 0.0], "O108": [-0.88, -1.1, 0.85], "As94": [1.5, -1.15, -1.47], "As93": [-1.18, 1.73, -1.41], "Al241": [-0.8, -1.25, 2.75], "O182": [-0.24, 0.36, 3.45], "In101": [-2.89, -2.46, 0.2], "O167": [-2.53, -0.55, 2.82], "O231": [2.62, -0.25, 2.8], "O256": [0.74, -2.26, 3.08], "Ga86": [0.1, -2.45, -3.12], "In97": [3.45, -2.27, 0.05], "In85": [-2.88, 0.41, -2.99], "Al147": [1.48, 0.54, 3.94], "In81": [3.07, 0.49, -2.9], "As95": [-1.4, -3.75, -1.68], "O109": [2.82, -2.74, 1.95]}, "PBEsol's initial-state changes of the near atoms' lines, with no hole, eV": {"O108 1s": 0.93, "As94 3d": 0.47, "As93 3d": 0.52, "Al241 2p": 0.49, "O182 1s": 0.25, "In101 3d": 0.46, "O167 1s": 0.24, "O231 1s": 0.19, "O256 1s": 0.22, "Ga86 2p": 0.27, "In97 3d": 0.24, "In85 3d": 0.26, "Al147 2p": 0.17, "In81 3d": 0.23, "As95 3d": 0.3, "O109 1s": 0.19}}, {"charge": "0", "net_spin_moment_mu_B": 0, "Fermi levels at which our DFT code's HSE06 has it lowest of the charges that stayed at the defect, in eV over the valence edge of In₀.₅Ga₀.₅As where that layer comes nearest, in a gap of 0.52 eV": [0.52], "place": "0.2 Å into the In₀.₅Ga₀.₅As from interface 1", "new_bonds_angstrom": {"As94–Si263": 2.51, "O108–Si263": 1.7}, "atoms_with_a_hole": [{"atom": "Si263", "which": "added", "place": "0.2 Å into the In₀.₅Ga₀.₅As from interface 1", "bonds_angstrom": {"O108": 1.699, "As94": 2.505}, "bond_angles_degrees": [103], "iao_charge": 0.54, "Si 2p binding energy from the valence edge of In₀.₅Ga₀.₅As, eV": {"HSE06": 100.26, "r²SCAN": 100.29, "PBEsol": 100.53}}, {"atom": "O108", "which": "bonded to the added Si", "place": "0.4 Å into the amorphous Al₂O₃ from interface 1", "bonds_angstrom": {"Si263": 1.699, "Al241": 1.881, "In101": 2.358}, "bond_angles_degrees": [108, 110, 139], "iao_charge": -0.83, "O 1s shift, eV": {"HSE06": -0.18, "r²SCAN": -0.2, "PBEsol": -0.21}, "parts_of_PBEsol's_shift_eV": {"initial_state": 1.22, "final_state": -1.43}, "change_eV": {"HSE06": 0.54, "r²SCAN": 0.57, "PBEsol": 0.55}, "parts_of_PBEsol's_change_eV": {"initial_state": 0.58, "final_state": -0.03}}, {"atom": "As93", "which": "2.7 Å from the defect's centre", "place": "1.9 Å into the In₀.₅Ga₀.₅As from interface 1", "bonds_angstrom": {"Ga88": 2.516, "In103": 2.59, "In85": 2.633}, "bond_angles_degrees": [94, 106, 108], "iao_charge": -0.22, "As 3d shift, eV": {"HSE06": 0.04, "r²SCAN": 0.05, "PBEsol": 0.03}, "parts_of_PBEsol's_shift_eV": {"initial_state": 0.06, "final_state": -0.03}, "change_eV": {"HSE06": -0.13, "r²SCAN": -0.1, "PBEsol": -0.08}, "parts_of_PBEsol's_change_eV": {"initial_state": 0.0, "final_state": -0.08}}], "near_atoms_angstrom": {"Si263": [0.0, 0.0, 0.0], "O108": [-1.02, -1.22, 0.59], "As94": [1.33, -1.17, -1.77], "As93": [-1.25, 1.71, -1.73], "Al241": [-0.91, -1.33, 2.46], "O182": [-0.36, 0.29, 3.18], "O231": [2.53, -0.3, 2.51], "O256": [0.63, -2.32, 2.79], "O167": [-2.64, -0.61, 2.55], "In101": [-2.92, -2.45, -0.09], "Al147": [1.37, 0.48, 3.63], "In97": [3.27, -2.28, -0.32], "O109": [2.69, -2.78, 1.61], "Ga86": [0.04, -2.49, -3.43], "O111": [3.62, 1.82, 1.44], "Al130": [-2.24, 0.88, 3.58], "In81": [2.93, 0.41, -3.19]}, "PBEsol's initial-state changes of the near atoms' lines, with no hole, eV": {"O108 1s": 0.58, "As94 3d": 0.01, "As93 3d": 0.0, "Al241 2p": 0.26, "O182 1s": 0.11, "O231 1s": 0.08, "O256 1s": 0.09, "O167 1s": 0.12, "In101 3d": 0.22, "Al147 2p": 0.05, "In97 3d": 0.01, "O109 1s": 0.02, "Ga86 2p": -0.01, "O111 1s": 0.03, "Al130 2p": 0.08, "In81 3d": 0.01}}], "agreement_of_the_functionals_on_the_changes": {"margin": 0.1, "all methods": {"on_each_atom's_sign": {"agree": 5, "disagree": 0, "too_close_to_tell": 1}, "on_each_pair's_order": {"agree": 13, "disagree": 0, "too_close_to_tell": 2}}, "r²SCAN against HSE06": {"on_each_atom's_sign": {"agree": 5, "disagree": 0, "too_close_to_tell": 1}, "on_each_pair's_order": {"agree": 13, "disagree": 0, "too_close_to_tell": 2}, "mean_difference": -0.0317, "mean_absolute_difference_as_percent_of_the_mean_size": 7.0, "mean_absolute_difference_in_changes_between_atoms_as_percent_of_their_mean_size": 11.8}, "PBEsol against HSE06": {"on_each_atom's_sign": {"agree": 4, "disagree": 0, "too_close_to_tell": 1}, "on_each_pair's_order": {"agree": 9, "disagree": 0, "too_close_to_tell": 1}, "mean_difference": -0.122, "mean_absolute_difference_as_percent_of_the_mean_size": 21.1, "mean_absolute_difference_in_changes_between_atoms_as_percent_of_their_mean_size": 27.2}}, "median minutes for one hole on 32 CPUs, with each functional starting from the last one's orbitals": {"PBEsol": 7.8, "r²SCAN": 9.4, "HSE06": 55.2}, "run_times": ["single points of the ground state in VASP, in PBEsol, then r²SCAN, then HSE06, 4 runs (261 to 262 atoms): 4,891 to 9,021 s each on 32 vCPUs (AMD EPYC, Intel Xeon).", "single points with a core hole in VASP, in PBEsol, then r²SCAN, then HSE06, 13 runs (261 to 262 atoms): 2,370 to 9,303 s each on 32 vCPUs (AMD EPYC, Intel Xeon).", "single points with a core hole in VASP, in PBEsol, then r²SCAN, 2 runs (261 atoms): 1,456 to 1,870 s each on 32 vCPUs (AMD EPYC, Intel Xeon)."]}